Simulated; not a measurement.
{"formula": "MgSe", "space_group": "R3m", "property": "Pockels effect", "method": {"name": "r²SCAN perturbation theory for χ⁽²⁾, the Raman tensors and the Born charges, and r²SCAN+rVV10 finite displacements for the vibrations at Γ, in a clamped cell at 0 K and at low optical frequency", "program": "The DFT code for χ⁽²⁾, the Raman tensors and the refractive indices for the vibrations, the Born charges and the clamped permittivity for the crystal's structure, with our own scripts for combining those by Veithen, Gonze and Ghosez's formula", "known_error": "In our tests on ten bulk crystals with gaps over 1.5 eV in r²SCAN, a main entry was typically 16% from the measured one and 0.6 to 1.3 times it, but three or four times off against films of AlN and GaN, and other entries were rougher."}, "notes": ["r is in Voigt's notation, with x along a and z along c. Symmetry gives the entries that aren't listed, and all change sign in the inverted crystal.", "Each largest value is over all polarisations of the light and directions of the field. The field's sense, which isn't given, is the one that makes r positive, and its parts' signs follow that.", "A field E changes the refractive index n by −n³rE/2.", "The remaining notes are on the crystal's structure and ground state.", "The gap in r²SCAN+rVV10 is typically 20 to 30% too narrow, by our tests."], "values": {"largest_r_pm_per_V": 0.57, "largest_n3r_pm_per_V": 5.08, "largest_n3r_over_the_permittivity_along_the_field_pm_per_V": 0.74, "of_the_largest_r": {"light_polarised": "along c", "field": "along c", "electrons_part_pm_per_V": -0.53, "ions_part_pm_per_V": 1.1, "clamped_permittivity_along_the_field": 6.86, "vibrations_that_give_most": [{"frequency_cm-1": 271, "part_pm_per_V": 1.09, "kinetic_energy": "76% on Mg and 24% on Se"}]}, "r_pm_per_V": {"r33": 0.57, "r13": -0.05, "r22": -0.04, "r51": 0.01}, "electrons_parts_pm_per_V": {"r33": -0.53, "r13": 0.4, "r22": -0.23, "r51": 0.39}, "ions_parts_pm_per_V": {"r33": 1.1, "r13": -0.44, "r22": 0.18, "r51": -0.38}, "refractive_indices_for_light_polarised": {"across c": 2.055, "along c": 2.07}}, "measured": ["Measured on MgSe (phase not stated): refractive index 2.42 (at 589 nm).", "Measured on MgSe (rock salt, Fm-3m): refractive index 2.44 (at 589 nm).", "Measured on MgSe (halite type, Fm-3m): refractive index 2.48 (at 589 nm)."], "structure": {"cell": {"a": 4.202, "c": 30.66}, "sites": [["Mg", "3a", 0, 0, 0], ["Mg", "3a", 0, 0, 0.2218], ["Mg", "3a", 0, 0, 0.4443], ["Se", "3a", 0, 0, 0.0838], ["Se", "3a", 0, 0, 0.3058], ["Se", "3a", 0, 0, 0.5281]], "relaxed_in": "r²SCAN+rVV10", "starting_structure": "a calculated one from the Alexandria database"}, "ground_state": {"method": "r²SCAN+rVV10", "program": "dft", "energy_above_hull_meV_per_atom": 20, "magnetic_order": "none"}, "notes_on_the_results": {"notes": ["The electrons' response keeps r²SCAN's own gap, which is about 3.4 eV on its k-mesh, though a mesh can miss the band edges. The cell is clamped, as above its acoustic resonances, so the part that a piezoelectric strain adds is left out.", "The product n³r is largest for about the same light and field as r.", "The ratio of n³r to the clamped permittivity along the field is largest for about the same light and field as r.", "The structure was relaxed with older ones. The vibrations and the Born charges have the older ones too.", "The remaining notes are on the crystal's structure and ground state.", "The crystal lies 20 meV per atom above another structure of this formula, a measured one (COD 9008673) in space group Fm-3m."]}, "run_times": {"this_property": ["r²SCAN+rVV10 finite-difference Γ-point phonons with their ground state (6 atoms, 100 k-points): 27 s on 16 vCPUs (AMD EPYC).", "r²SCAN DFPT permittivity and Born charges with their ground state (6 atoms, 100 k-points, further k-points of its own for the field's response): 33 s on 4 vCPUs (AMD EPYC).", "r²SCAN DFPT Raman tensors and χ⁽²⁾ with their ground state (6 atoms, 4×4×4 k-mesh, further k-points of its own for the field's response): 2.5 min on 16 vCPUs (Intel Xeon).", "Together these used 49 vCPU-minutes."]}}